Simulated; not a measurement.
{"formula": "P", "space_group": "P-1", "property": "dielectric response", "method": {"name": "r²SCAN perturbation theory for the field, and r²SCAN+rVV10 finite displacements for the vibrations, at 0 K", "program": "dft", "known_error": "In our tests against measurements, in r²SCAN, electronic permittivities of main-group and closed-shell compounds were typically 4% too high (65 crystals), and static ones under 20 were 4% off (85, mostly measured at room temperature)."}, "notes": ["The indices and the reflectance, at normal incidence, hold well below the gap and above the vibrations, and the polarisability is by Clausius and Mossotti's relation. A single permittivity is a mean over directions, and the single index and the reflectance follow from the mean electronic permittivity. The principal indices are listed lowest first, and the birefringence is their spread.", "Tensors have x along a and y in the plane of a and b, and a Born tensor is that of the atom at its site's listed position, with a row for each direction of the field. An element's sites are numbered in the structure's order.", "The listed frequencies are harmonic, at Γ and transverse, with each degenerate set given once. Stability away from Γ wasn't calculated.", "The remaining notes are on the crystal's structure and ground state.", "The gap in r²SCAN+rVV10 is typically 20 to 30% too narrow, by our tests."], "structure": {"cell": {"a": 7.134, "b": 11.684, "c": 12.376, "alpha": 105.01, "beta": 107.13, "gamma": 96.34}, "sites": [["P", "2i", 0.0042, 0.4296, 0.3366], ["P", "2i", 0.0362, 0.9495, 0.4209], ["P", "2i", 0.0379, 0.1029, 0.3457], ["P", "2i", 0.0369, 0.4732, 0.7955], ["P", "2i", 0.0467, 0.9887, 0.8463], ["P", "2i", 0.0822, 0.4172, 0.0656], ["P", "2i", 0.1193, 0.8342, 0.9082], ["P", "2i", 0.181, 0.2699, 0.1344], ["P", "2i", 0.2305, 0.6585, 0.3328], ["P", "2i", 0.2344, 0.8273, 0.6478], ["P", "2i", 0.2422, 0.7243, 0.7733], ["P", "2i", 0.2506, 0.1858, 0.6565], ["P", "2i", 0.2574, 0.7756, 0.2233], ["P", "2i", 0.2898, 0.3689, 0.3291], ["P", "2i", 0.2981, 0.2406, 0.8481], ["P", "2i", 0.3635, 0.0808, 0.9054], ["P", "2i", 0.3842, 0.6705, 0.089], ["P", "2i", 0.4038, 0.499, 0.129], ["P", "2i", 0.4627, 0.5449, 0.3249], ["P", "2i", 0.4889, 0.9737, 0.7723], ["P", "2i", 0.489, 0.0825, 0.65]], "relaxed_in": "r²SCAN+rVV10", "starting_structure": "a calculated one from the Materials Project"}, "values": {"static_permittivity": 8.07, "electronic_permittivity": 7.86, "ionic_permittivity": 0.21, "refractive_index": 2.8, "principal_refractive_indices": [2.488, 2.685, 3.19], "birefringence": 0.701, "reflectance_below_the_gap": 0.225, "electronic_polarisability_Å3_per_formula_unit": 3.69, "static_permittivity_tensor": [[7.29, 1.58, 0.46], [1.58, 9.61, -0.2], [0.46, -0.2, 7.31]], "electronic_permittivity_tensor": [[7.19, 1.51, 0.4], [1.51, 9.41, -0.16], [0.4, -0.16, 6.97]], "born_charges_e": [{"site": "P1", "mean": -0.03, "tensor": [[0.05, 0.1, -0.05], [0.29, 0.02, 0.05], [0.02, -0.06, -0.17]]}, {"site": "P2", "mean": 0.19, "tensor": [[0.17, -0.19, 0.33], [-0.16, -0.01, -0.21], [0.37, -0.23, 0.41]]}, {"site": "P3", "mean": -0.37, "tensor": [[-0.25, -0.35, -0.18], [-0.34, -0.7, -0.03], [-0.12, -0.33, -0.15]]}, {"site": "P4", "mean": 0.08, "tensor": [[-0.06, -0.01, 0.1], [0.03, 0.03, -0.23], [0.09, -0.13, 0.27]]}, {"site": "P5", "mean": 0.28, "tensor": [[0.45, 0.04, -0.05], [0.16, 0.21, -0.04], [-0.25, 0.17, 0.18]]}, {"site": "P6", "mean": 0.08, "tensor": [[-0.17, -0.06, 0.21], [-0.16, 0.12, -0.25], [0.06, -0.2, 0.27]]}, {"site": "P7", "mean": 0.02, "tensor": [[-0.14, 0.1, -0.08], [0.12, 0.2, -0.06], [-0.06, -0.01, -0.01]]}, {"site": "P8", "mean": -0.02, "tensor": [[0.12, 0.01, 0], [0.11, 0.12, 0.38], [-0.25, 0.16, -0.3]]}, {"site": "P9", "mean": -0.03, "tensor": [[-0.19, 0.15, -0.12], [-0.03, 0.24, 0.11], [0.1, 0.08, -0.13]]}, {"site": "P10", "mean": 0.11, "tensor": [[-0.03, 0.11, 0.07], [0.08, 0.25, 0.13], [0.18, 0.03, 0.11]]}, {"site": "P11", "mean": 0.02, "tensor": [[0, 0.06, 0.06], [0.03, 0.13, -0.09], [-0.02, -0.08, -0.06]]}, {"site": "P12", "mean": -0.34, "tensor": [[-0.21, -0.31, 0.03], [-0.29, -0.66, 0.17], [0.15, 0.33, -0.15]]}, {"site": "P13", "mean": 0.03, "tensor": [[0.05, 0.02, 0.18], [0.05, 0.07, 0.09], [-0.02, 0.16, -0.03]]}, {"site": "P14", "mean": -0.16, "tensor": [[-0.18, -0.3, -0.05], [0.01, -0.29, 0.1], [-0.04, -0.29, -0.01]]}, {"site": "P15", "mean": 0.2, "tensor": [[0.09, -0.09, -0.16], [-0.29, 0.52, 0.01], [-0.31, 0.15, 0]]}, {"site": "P16", "mean": -0.1, "tensor": [[-0.22, 0.16, 0], [0.16, -0.03, 0.03], [-0.19, 0.13, -0.05]]}, {"site": "P17", "mean": 0.1, "tensor": [[0.22, 0.12, 0.05], [0.23, -0.1, 0.23], [0.1, 0.1, 0.19]]}, {"site": "P18", "mean": 0.04, "tensor": [[0.25, 0.14, -0.15], [0.07, 0.14, -0.19], [-0.15, 0.08, -0.28]]}, {"site": "P19", "mean": -0.12, "tensor": [[0, 0.03, -0.05], [-0.26, -0.37, -0.05], [0.18, 0.2, 0]]}, {"site": "P20", "mean": -0.08, "tensor": [[-0.03, 0.06, 0.09], [0.02, -0.03, 0], [0.15, -0.06, -0.19]]}, {"site": "P21", "mean": 0.11, "tensor": [[0.08, 0.21, -0.2], [0.17, 0.14, -0.15], [0, -0.19, 0.11]]}], "infrared_active_frequencies_cm-1": [41, 55, 61, 76, 85, 92, 101, 120, 133, 144, 149, 163, 167, 183, 200, 206, 228, 234, 241, 241, 247, 259, 264, 271, 274, 282, 286, 297, 299, 343, 347, 350, 353, 367, 368, 373, 380, 384, 387, 390, 398, 407, 410, 419, 424, 426, 428, 432, 435, 440, 443, 444, 446, 447, 455, 455, 461, 464, 473, 476], "permittivity_that_each_adds": [0.09, 0.01, 0.01, 0.0, 0.0, 0.0, 0.0, 0.0, 0.01, 0.0, 0.01, 0.0, 0.01, 0.0, 0.03, 0.01, 0.0, 0.0, 0.0, 0.0, 0.0, 0.01, 0.0, 0.0, 0.0, 0.0, 0.0, 0.0, 0.0, 0.0, 0.0, 0.0, 0.0, 0.0, 0.0, 0.0, 0.0, 0.0, 0.0, 0.0, 0.0, 0.0, 0.0, 0.0, 0.0, 0.0, 0.0, 0.0, 0.0, 0.0, 0.0, 0.0, 0.0, 0.0, 0.0, 0.0, 0.0, 0.0, 0.0, 0.0], "other_optical_frequencies_cm-1": [39, 40, 60, 68, 72, 82, 89, 92, 105, 114, 116, 143, 145, 164, 169, 178, 206, 211, 230, 239, 241, 247, 251, 263, 265, 270, 279, 284, 286, 299, 307, 344, 348, 350, 356, 368, 370, 374, 380, 385, 388, 391, 400, 408, 410, 416, 419, 427, 428, 428, 432, 434, 442, 446, 448, 451, 453, 457, 461, 465, 467, 471, 476], "highest_polar_longitudinal_frequency_cm-1": 476}, "measured": ["Measured on P (orthorhombic A17 black phosphorus, Cmce): highest zone-centre phonon 467 cm⁻¹ (Raman).", "Measured on P (isometric (colorless or yellow), I-43m): refractive index 2.158 (at 486 nm).", "Measured on P (I-43m): refractive index 2.1442 (at 589 nm, isotropic form).", "Measured on P (white, I-43m): refractive index 2.144 (at 589 nm, 298 K).", "Measured on P (black phosphorus, Cmce): size of the birefringence 0.245 (at 520 nm).", "Measured on P (white, alpha-P4, I-43m): static permittivity 4.1 (293 K).", "Measured on P (yellow (white) phosphorus, I-43m): static permittivity 4.1."], "ground_state": {"method": "r²SCAN+rVV10", "program": "dft", "energy_above_hull_meV_per_atom": 0, "magnetic_order": "none"}, "notes_on_the_results": {"notes": ["Of the 0.21 that the ions add to the mean permittivity, 0.09 comes from the vibration at 41 cm⁻¹ (kinetic energy 100% P) and 0.03 from that at 200 cm⁻¹ (100% P). The polar vibrations' mean frequency, weighted by what each adds and taken over inverse squares, is 60 cm⁻¹.", "The structure's symmetry forbids piezoelectricity."]}, "run_times": {"this_property": ["r²SCAN+rVV10 finite-difference Γ-point phonons with their ground state (42 atoms, 24 k-points): 30 min on 16 vCPUs (AMD EPYC).", "r²SCAN DFPT permittivity and Born charges with their ground state (42 atoms, 24 k-points, further k-points of its own for the field's response): 2.6 min on 16 vCPUs (AMD EPYC).", "Together these used 8.8 vCPU-hours."]}}